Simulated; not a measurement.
{"formula": "C4H4Li2O6", "space_group": "C222_1", "property": "effective masses", "method": {"name": "r²SCAN+rVV10 without spin–orbit coupling or phonons, as the bare bands' conductivity masses, averaged over each edge's carriers at 300 K", "program": "The DFT code and BoltzTraP2 26.3.1", "known_error": "We have no test on bands as narrow as its holes', whose masses depend strongly on the functional, and whose real carriers often hop as small polarons, while in our tests the electrons' masses of 12 semiconductors were 8% off HSE06's."}, "notes": ["A carrier's mass is the harmonic mean over directions.", "The distance to the next band is the least at one k-point, among the states within 0.1 eV of the edge.", "Coordinates of k are in the reciprocal axes of the conventional cell.", "The remaining notes are on the crystal's structure and ground state.", "Another structure of this formula may hold other molecules, as an isomer does, and then isn't a form of the same compound.", "The gap in r²SCAN+rVV10 is typically 20 to 30% too narrow, by our tests."], "caution": "The crystal's structure or ground state is in some doubt; see the notes after the results.", "values": {"electron_mass_mₑ": 2.8, "electron_masses_by_direction_mₑ": {"along c": 1.5, "along a": 2.9, "along b": 17}, "electron_density_of_states_mass_mₑ": 5.5, "effective_density_of_conduction_states_at_300_K_per_cm3": 3.2e+20, "conduction_bottom_at": "near k = (0.56, 0, 0)", "distance_to_the_next_conduction_band_eV": 0.19, "hole_mass_mₑ": 13, "hole_masses_by_direction_mₑ": {"along c": 7.6, "along a": 13, "along b": 36}, "hole_density_of_states_mass_mₑ": 15, "effective_density_of_valence_states_at_300_K_per_cm3": 1.4e+21, "valence_top_at": "near k = (0.22, 1, 0)", "distance_to_the_next_valence_band_eV": 0.0}, "structure": {"cell": {"a": 5.544, "b": 9.076, "c": 11.794}, "sites": [["Li", "8c", 0.0937, 0.2062, 0.0679], ["H", "8c", 0.0799, 0.4174, 0.8399], ["H", "8c", 0.1355, 0.077, 0.6475], ["C", "8c", 0.027, 0.4709, 0.1852], ["C", "8c", 0.2056, 0.4296, 0.3763], ["O", "8c", 0.119, 0.0163, 0.1345], ["O", "8c", 0.2097, 0.3113, 0.4321], ["O", "8c", 0.21, 0.369, 0.1556]], "relaxed_in": "r²SCAN+rVV10", "starting_structure": "a measured one from the Crystallography Open Database"}, "ground_state": {"method": "r²SCAN+rVV10", "program": "dft", "energy_above_hull_meV_per_atom": 134, "magnetic_order": "none"}, "notes_on_the_results": {"notes": ["The remaining notes are on the crystal's structure and ground state.", "Another structure of this formula, a measured one (COD 4508049) in space group P2_1/c, lies 10 meV per atom below the crystal."]}, "run_times": {"this_property": ["r²SCAN+rVV10 single point with band energies, 6 runs (32 atoms, 30 k-points): from 12 s (bands at 42 k-points) to 78 s (bands at 320 k-points) on 16 vCPUs (AMD EPYC), summing to 4.5 min.", "r²SCAN+rVV10 single point with band energies (32 atoms, 30 k-points, bands at 2 k-points): 16 s on 4 vCPUs (AMD EPYC).", "BoltzTraP2, band interpolation and Boltzmann transport (32 atoms, 6 bands, 733 irreducible k-points): 24 s on 4 vCPUs (AMD EPYC).", "Together these used 74 vCPU-minutes."]}}